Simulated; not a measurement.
{"formula": "BaLaNiS3", "space_group": "Cmcm", "property": "magnetic ordering temperature, exchange couplings and magnons", "method": {"name": "r²SCAN+rVV10 fit to collinear orders' energies, with a classical Monte Carlo", "program": "The DFT code and UppASD 6.0.2", "known_error": "On insulators in our tests, it came within a quarter of the measured ordering temperature for 8 of 17, and was mostly too high."}, "notes": ["These values belong to the calculated collinear order, which may well not be the real one, and another order would have others.", "The couplings are from the energies of collinear orders, with the relaxed crystal held. 14 runs were made, in cells of up to 24 atoms. The k-meshes have 40 to 80 points.", "The model leaves out anisotropy, which can hold a collinear order against a small gain.", "The Curie–Weiss temperature is much rougher than an ordering temperature, and can have the wrong sign where couplings compete.", "A coupling's neighbours are the number of such pairs that an atom of its first site has, on average.", "With the same couplings, quantum spins S would have mean-field and Curie–Weiss temperatures (S + 1)/S times as large as these classical ones.", "For Cr, Mn, Fe and Ni, r²SCAN's couplings are about 1.2 to 2.2 times too strong (judging by Alaei et al., arXiv:2504.15764). Classical spins order too low, which partly hides that in the temperature.", "The remaining notes are on the crystal's structure and ground state.", "r²SCAN's large moments can open a gap in a chalcogenide or pnictide of Fe, Co or Ni that is really a metal, as FeSe is, though a real gap may also be over twice as wide.", "r²SCAN+rVV10 can choose the wrong magnetic order, or give one to a crystal that really has none."], "caution": "Some of these results are doubtful; see the notes after them.", "values": {"neel_temperature_K": null, "mean_field_temperature_K": null, "curie_weiss_temperature_K": -3.3, "model_keeps_the_order": false, "magnon_bandwidth_meV": null, "mean_spins_with_what_they_induce_μB": {"Ni": 1.0}, "chief_couplings": [{"pair": "Ni–Ni", "distance_Å": 4.16, "neighbours": 2, "spins": "opposed", "J_meV": -1.88}, {"pair": "Ni–Ni", "distance_Å": 5.55, "neighbours": 2, "spins": "half opposed", "J_meV": 1.12}, {"pair": "Ni–Ni", "distance_Å": 6.78, "neighbours": 4, "spins": "half opposed", "J_meV": 0.06}, {"pair": "Ni–Ni", "distance_Å": 8.05, "neighbours": 4, "spins": "half opposed", "J_meV": 0.1}]}, "structure": {"cell": {"a": 4.161, "b": 12.903, "c": 10.945}, "sites": [["Ba", "4c", 0, 0.2592, 0.25], ["La", "4a", 0, 0, 0], ["Ni", "4c", 0, 0.5358, 0.25], ["S", "4c", 0, 0.9452, 0.25], ["S", "8f", 0, 0.3611, 0.5766]], "relaxed_in": "r²SCAN+rVV10", "starting_structure": "a calculated one from the Alexandria database"}, "ground_state": {"method": "r²SCAN+rVV10", "program": "dft", "energy_above_hull_meV_per_atom": 60, "magnetic_order": "antiferromagnetic"}, "notes_on_the_results": {"notes": ["They are fitted to E = −Σ J e·e over pairs of unit vectors, so a positive J favours parallel spins. There are 5 couplings, out to 8.1 Å, which take in those of longer bonds. Of the couplings, 1 is too small to tell from none, and taken as none. The fit misses the energies by 0.11 meV per spin, where those energies span 6.1 meV per spin. So large a misfit could hide weak couplings that matter, so the results are rough. One of the orders lies 1.1 meV per spin below the calculated order.", "All of one atom's couplings add up to: Ni +3.75 meV. In such a sum each counts as positive where it favours this order. In the model, parallel spins lie 2.3 meV per spin above this order, with the structure held.", "Cooled in UppASD, the model ends in a spiral or canted state, 1.1 meV per spin below this order. That gain is 37.4% of the cooled state's energy. In that state the Ni–Ni pairs at 5.55 Å that are opposed in this order have a mean cosine of +1.00, and the Ni–Ni pairs at 8.05 Å that are opposed in this order have a mean cosine of 0.00.", "In a classical Monte Carlo (UppASD) the cooled state orders at 8.7 K, against 23 K in mean field. Since that state isn't the collinear order that was calculated, neither of its temperatures is given as a value. In one direction the order has next to no stiffness, so the Monte Carlo's figure depends much on the shape of the sample that was simulated, and isn't given as a value."]}, "run_times": {"this_property": ["r²SCAN+rVV10 single point, 12 runs (24 atoms, 40 k-points, spin-polarised): 12 to 50 s each on 16 vCPUs, summing to 6.4 min.", "r²SCAN+rVV10 single point, 2 runs (12 atoms, 80 k-points, spin-polarised): 40 to 57 s each on 4 vCPUs (Intel Xeon).", "UppASD, classical Heisenberg Monte Carlo temperature scan with the model's ground state (4 spins and 24 couplings per cell, supercells of some thousands of spins): 2.0 min on 16 vCPUs (AMD EPYC).", "Together these used 2.3 vCPU-hours."]}}